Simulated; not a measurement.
{"formula": "Rb3PrEr2S6", "space_group": "C2/m", "property": "relaxed structure and formation energy", "method": {"name": "r²SCAN+rVV10", "program": "our DFT code"}, "notes": ["A learned potential took the relaxation's first steps, and DFT finished it. No distortion of lower symmetry was looked for, except any that an order of spins or orbitals brings, so the crystal may be unstable against one.", "The hull is built from a list of measured and predicted phases of these elements, in the same method. Most of those were relaxed by a learned potential and then loosely by DFT, which in a few left the potential's cell as it was.", "A label such as Rb1 counts that element's sites, in the structure's order.", "The formation energy is relative to bcc Rb, double hcp Pr, hcp Er (taken without spin, though weak 5d moments would lower that metal by about 20 meV per atom in r²SCAN with 4f frozen) and orthorhombic S₈.", "Our list of phases has no other structure of this formula, so none was compared.", "Pr and Er are calculated as trivalent, with their 4f electrons held in the core, so those moments and levels are left out. Their PAW files are pslibrary's, regenerated with an added f projector that was set by agreement with VASP.", "Holding 4f in the core leaves false steps in formation energy from one lanthanide to the next. The energy above the hull mostly cancels these steps. A frozen 4f shell overstates the lanthanides' contraction. In our r²SCAN tests against measured cells, insulators' volumes were typically 2% too large with Pr or Nd and 1 to 2% too small with Dy to Tm, against 0.5% too large with Y, La or Lu.", "The gap in r²SCAN+rVV10 is usually too narrow, but the 4f levels that are left out, above all Pr's and Tb's, can really lie inside a wide gap, and make the real one narrower still."], "structure": {"cell": {"a": 7.06, "b": 12.228, "c": 7.973, "beta": 107.2}, "sites": [["Rb", "2a", 0, 0, 0], ["Rb", "4g", 0, 0.3359, 0], ["Pr", "2d", 0, 0.5, 0.5], ["Er", "4h", 0, 0.1669, 0.5], ["S", "4i", 0.2182, 0, 0.6943], ["S", "8j", 0.2385, 0.3267, 0.6953]], "relaxed_in": "r²SCAN+rVV10", "before_relaxation": {"source": "a calculated one from the Alexandria database", "space_group": "C2/m", "cell": {"a": 7.13, "b": 12.349, "c": 8.06, "beta": 107.18}, "sites": [["Rb", "2a", 0, 0, 0], ["Rb", "4g", 0, 0.3351, 0], ["Pr", "2d", 0, 0.5, 0.5], ["Er", "4h", 0, 0.1668, 0.5], ["S", "4i", 0.2186, 0, 0.6925], ["S", "8j", 0.2372, 0.3272, 0.693]]}}, "values": {"formation_energy_eV_per_atom": -2.153, "energy_above_hull_meV_per_atom": 8, "band_gap_eV": 2.58, "gap_is_direct": false, "least_direct_gap_eV": 2.92, "density_g_per_cm3": 4.67, "volume_Å3_per_atom": 27.4, "magnetic_order_without_4f_moments": "none", "dimensions_of_bonding": 3, "is_polar": false, "nearest_neighbours_Å": {"Er–S": 2.74, "Pr–S": 2.86, "Rb–S": 3.25}, "neighbours": {"Rb1": "6 S (2 at 3.25 and 4 at 3.34 Å) [RbS₆ octahedron, angles 75 to 105°]", "Rb2": "6 S (2 at 3.26, 2 at 3.33 and 2 at 3.34 Å) [RbS₆ octahedron, angles 75 to 106°]", "Pr": "6 S at 2.86 Å [PrS₆ octahedron, angles 84 to 96°]", "Er": "6 S (4 at 2.74 and 2 at 2.75 Å) [ErS₆ octahedron, angles 84 to 94°]", "S1": "2 Er at 2.74 Å, 1 Pr at 2.86 Å and 3 Rb (1 at 3.25 and 2 at 3.33 Å)", "S2": "2 Er at 2.74 and 2.75 Å, 1 Pr at 2.86 Å and 3 Rb (1 at 3.26 and 2 at 3.34 Å)"}, "lowest_mixture_of_other_formulas": [{"formula": "RbErS2", "space_group": "R-3m", "share_of_atoms": 0.667, "formation_energy_eV_per_atom": -2.182, "structure_is_from": "the Materials Project"}, {"formula": "RbPrS2", "space_group": "R-3m", "share_of_atoms": 0.333, "formation_energy_eV_per_atom": -2.118, "structure_is_from": "the Materials Project"}], "energy_above_that_mixture_meV_per_atom": 8}, "notes_on_the_results": {"notes": ["Through its 6 S, Pr shares edges with 6 Er. Through its 6 S, Er shares edges with 3 Pr and 3 Er. That count leaves out Rb.", "No moments survive from a start with parallel spins.", "The band gap is indirect, from Γ to the zone-boundary point k = (0, 1, 0). The least direct gap lies at the zone-boundary point k = (0.5, 0.5, −0.5). Here k is in the reciprocal axes of the conventional cell."], "on_the_method": {"known_error": "On compounds with a large volume per atom in our tests, it missed measured formation enthalpies by 0.06 eV per atom and volumes by 1.7% on average. Its competing phases and elements may have used any of our builds. Put on one zero, their energies agreed within 0.13 meV per atom in nine of ten, but about one magnetic run in fifty ended in another state."}}, "run_times": {"relaxation_and_ground_state": ["The learned potential PET-OMat, first guess at the structure, which DFT may not use (12 atoms): 7 s on 4 vCPUs (Intel Xeon).", "Our DFT code, r²SCAN+rVV10 single point (12 atoms, 30 k-points, spin-polarised): 9 s on 4 vCPUs (AMD EPYC).", "Our DFT code, r²SCAN+rVV10 single point (12 atoms, 108 k-points): 8 s on 16 vCPUs (Intel Xeon).", "Our DFT code, r²SCAN+rVV10 relaxation (12 atoms, 30 k-points, 5 steps): 9 s on 16 vCPUs (Intel Xeon).", "Our DFT code, r²SCAN+rVV10 single point with band energies (12 atoms, 30 k-points, bands at 77 k-points): 10 s on 16 vCPUs (Intel Xeon).", "Our DFT code, r²SCAN+rVV10 single point with band energies, 2 runs (12 atoms, 30 k-points): 6 s (bands at 18 k-points) and 6 s (bands at 17 k-points) on 4 vCPUs (AMD EPYC).", "Together these used 9.1 vCPU-minutes."]}}